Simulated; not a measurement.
{"material": "amorphous Ta₁O₁.₈₂N₀.₄₅ on monolayer WS₂", "family": "amorphous insulators on monolayer channels", "design": {"channel": "WS2", "host": "Ta", "guest": null, "share": 0.2, "nitrogen": 0.2}, "what": "one periodic stack of amorphous Ta₁O₁.₈₂N₀.₄₅ and monolayer WS₂, with two interfaces", "formula": "Ta34W12H8N16O65S24", "method": "A stack is periodic, with one perfect trigonal prismatic sheet of 12 formula units between the two faces of a film of the insulator. The film was melted and quenched alone by the learned potential PET-MAD, with every mass set to 25 u, and four hydrogens on each face, which extra anions balance (two H₂O in an oxide). Restraints kept it within 21 Å, the anions apart, and each hydrogen on an anion near its face. That potential, with D3's dispersion, laid the sheet on the film and set the stack's height. Then r²SCAN+rVV10 relaxed its atoms for up to about eight steps at Γ, and r²SCAN at one other k-point lined up the sheet and the film's middle by the potentials at their atoms. The insulator's edges are medians over 6 cells of the glass alone, which PET-MAD quenched and r²SCAN relaxed. They are from PBE0 with 1/ε∞ of exact exchange, in one snapshot of PET-MAD's zero-point and 300 K vibrations. The sheet is cut from the 2H crystal, as r²SCAN+rVV10 relaxes that. Its edges are the free sheet's in HSE06, each moved as spin–orbit coupling moves r²SCAN's. The code is our DFT code, but for the crystal, the spin–orbit shifts and the glass's ε∞, which are VASP's.", "check_against_measurements": {"summary": "This method failed its check, against 20 barriers for holes by photoemission on MoS₂ and WS₂ of one or more layers. A change of insulator was 1.31 eV off (root mean square), where 0.5 was allowed and predicting no change gives 1.28. The values were 1.0 eV off, and the worst, one each of TiO₂ and ZnO, 2.5 eV. Three changes of channel on silica were 0.95 eV off, against 0.57. Six conduction edges by internal photoemission were from 0.4 eV too low to 1.4 eV too high. These figures are from before hydrogen was tethered to the anions in the melt. The channel's gap, which the barrier for electrons subtracts, is unchecked, as are the density, the permittivity and the bonds.", "properties": {}}, "caveats": ["The barriers rest on the dipoles of the film's faces, which the potential and the assumed amount of hydrogen set, and the standard errors leave that out. The potential feels no long-range field, and nothing keeps a film unpolarised. So a stack's barriers are for the film's middle, between faces whose own can differ by 2 eV. An insulator that is grown on a sheet may meet it quite differently, and its screening of the sheet's gap isn't included.", "A stack has a gap if r²SCAN gives it over 0.3 eV at its one k-point. The others are averaged in, and the mean is unsound if they are the majority.", "By our own rule, a cell is partly crystallised if its cations' strongest Bragg peak is over half a perfect crystal's. Glassy ones have 0.15 to 0.4 of it, and some lie between.", "The hybrid's gaps of these glasses can miss those of real films by about 2 eV either way. Silica's is 9.9 eV against a measured 8.9 (Afanas'ev and Stesmans, 2000).", "The quick quench leaves defects in some films, such as molecules of water, or silicon with under four anions."], "this_stack": {"electron_barrier_ev": 0.332, "hole_barrier_ev": 1.752, "r2scan_gap_at_one_k_point_ev": 1.905}, "mean_of_all_stacks": {"electron_barrier_ev": 0.338, "hole_barrier_ev": 1.748, "percent_with_a_gap": 100.0}, "partly_crystallised": false, "strongest_bragg_peak_of_the_cations": 0.253, "closest_pair_across_without_hydrogen": {"atoms": "S–O", "angstrom": 2.78}, "hydrogens_on_no_anion": 0, "oxygens_with_two_or_more_hydrogens": 0, "quench_ps": 14.1, "structure_from_learned_potential": {"lattice_angstrom": [[10.97, 0.0, 0.0], [-5.485, 9.5, 0.0], [0.0, 0.0, 26.433]], "sites_fractional": [["W", 0.1736, 0.698, 0.0576], ["S", 0.8425, 0.3637, 0.0001], ["S", 0.8412, 0.3656, 0.1178], ["W", 0.3416, 0.0309, 0.0583], ["S", 0.0063, 0.6966, 0.9982], ["S", 0.0067, 0.7004, 0.1155], ["W", 0.1734, 0.1976, 0.059], ["S", 0.8381, 0.863, 0.9987], ["S", 0.8409, 0.8642, 0.1166], ["W", 0.3404, 0.5305, 0.0588], ["S", 0.0077, 0.1979, 0.9996], ["S", 0.0063, 0.1968, 0.1179], ["W", 0.5066, 0.8634, 0.0584], ["S", 0.1735, 0.5297, 0.9993], ["S", 0.1741, 0.5328, 0.1169], ["W", 0.507, 0.3634, 0.0588], ["S", 0.1756, 0.033, 0.9997], ["S", 0.1723, 0.0287, 0.1169], ["W", 0.673, 0.6966, 0.0584], ["S", 0.3404, 0.3635, 0.9999], ["S", 0.3397, 0.3638, 0.1183], ["W", 0.8402, 0.0303, 0.0581], ["S", 0.5066, 0.6966, 0.9995], ["S", 0.5072, 0.6975, 0.1177], ["W", 0.6744, 0.1978, 0.0586], ["S", 0.3412, 0.8644, 0.9989], ["S", 0.3391, 0.8632, 0.1171], ["W", 0.8406, 0.5307, 0.058], ["S", 0.5085, 0.1983, 0.9996], ["S", 0.5075, 0.1974, 0.1177], ["W", 0.006, 0.8642, 0.057], ["S", 0.6731, 0.5295, 0.9993], ["S", 0.6744, 0.5308, 0.1173], ["W", 0.0077, 0.364, 0.059], ["S", 0.6733, 0.0308, 0.9994], ["S", 0.6736, 0.0306, 0.1174], ["Ta", 0.3251, 0.5293, 0.3697], ["O", 0.6119, 0.9787, 0.4642], ["Ta", 0.2547, 0.2693, 0.5259], ["Ta", 0.6753, 0.3211, 0.6907], ["O", 0.7512, 0.8084, 0.6707], ["N", 0.8327, 0.9736, 0.5415], ["Ta", 0.53, 0.1267, 0.3376], ["O", 0.1357, 0.4381, 0.3849], ["O", 0.6468, 0.312, 0.6195], ["N", 0.619, 0.744, 0.4939], ["O", 0.4116, 0.8262, 0.6667], ["N", 0.1114, 0.2584, 0.5676], ["Ta", 0.463, 0.0075, 0.6954], ["Ta", 0.5549, 0.4767, 0.3131], ["O", 0.1804, 0.157, 0.2317], ["Ta", 0.153, 0.5996, 0.2493], ["O", 0.9885, 0.8838, 0.2847], ["O", 0.0132, 0.4663, 0.2977], ["Ta", 0.827, 0.7957, 0.4962], ["O", 0.1598, 0.7594, 0.2896], ["O", 0.8964, 0.4344, 0.4011], ["N", 0.9094, 0.0796, 0.733], ["O", 0.4961, 0.489, 0.3845], ["Ta", 0.7835, 0.7838, 0.2811], ["N", 0.4905, 0.4482, 0.2401], ["O", 0.1931, 0.111, 0.485], ["N", 0.0514, 0.94, 0.6144], ["O", 0.8085, 0.7276, 0.5645], ["O", 0.2005, 0.1698, 0.6898], ["O", 0.1159, 0.0803, 0.7956], ["O", 0.9029, 0.2838, 0.5101], ["Ta", 0.9392, 0.6263, 0.4358], ["Ta", 0.1469, 0.224, 0.7507], ["N", 0.6651, 0.1139, 0.6871], ["O", 0.7351, 0.2259, 0.3234], ["Ta", 0.9203, 0.1936, 0.5706], ["O", 0.3369, 0.664, 0.3252], ["Ta", 0.4747, 0.0326, 0.4711], ["Ta", 0.9917, 0.8892, 0.8285], ["O", 0.9794, 0.1927, 0.3235], ["O", 0.2245, 0.6244, 0.7569], ["O", 0.15, 0.8571, 0.8093], ["O", 0.3209, 0.3913, 0.3176], ["Ta", 0.8029, 0.6017, 0.7693], ["O", 0.4145, 0.6273, 0.8287], ["O", 0.7132, 0.3527, 0.9047], ["O", 0.4078, 0.6232, 0.4295], ["O", 0.1764, 0.364, 0.4769], ["O", 0.4409, 0.4286, 0.5033], ["O", 0.5321, 0.962, 0.3112], ["O", 0.9191, 0.3104, 0.6248], ["O", 0.5841, 0.8038, 0.5956], ["N", 0.2037, 0.4549, 0.227], ["N", 0.6857, 0.1284, 0.8339], ["N", 0.0479, 0.7703, 0.3871], ["O", 0.3185, 0.1996, 0.5831], ["O", 0.5409, 0.3002, 0.3193], ["Ta", 0.2007, 0.7989, 0.7529], ["O", 0.5436, 0.1374, 0.4062], ["O", 0.4523, 0.9408, 0.5368], ["O", 0.4288, 0.5754, 0.6857], ["O", 0.3631, 0.7492, 0.2309], ["O", 0.074, 0.3456, 0.7136], ["O", 0.9126, 0.8068, 0.7486], ["O", 0.0514, 0.5617, 0.4731], ["N", 0.0036, 0.7842, 0.485], ["O", 0.4953, 0.208, 0.7147], ["O", 0.0801, 0.3232, 0.8036], ["O", 0.8731, 0.0653, 0.6332], ["O", 0.957, 0.4471, 0.829], ["Ta", 0.4528, 0.5932, 0.7686], ["O", 0.9221, 0.9527, 0.445], ["O", 0.8044, 0.7074, 0.2183], ["Ta", 0.5438, 0.1452, 0.5791], ["Ta", 0.0408, 0.4622, 0.7633], ["Ta", 0.9213, 0.3258, 0.345], ["N", 0.1141, 0.0428, 0.3747], ["Ta", 0.1137, 0.947, 0.4403], ["Ta", 0.7854, 0.8856, 0.7477], ["Ta", 0.5482, 0.5706, 0.4567], ["O", 0.3304, 0.0262, 0.3269], ["O", 0.2911, 0.9442, 0.446], ["Ta", 0.538, 0.7572, 0.6691], ["Ta", 0.0237, 0.3797, 0.4563], ["O", 0.7421, 0.5128, 0.701], ["O", 0.9178, 0.2069, 0.4123], ["O", 0.3242, 0.3855, 0.7635], ["O", 0.0357, 0.944, 0.8947], ["N", 0.5829, 0.8108, 0.7408], ["O", 0.8277, 0.9075, 0.819], ["O", 0.5178, 0.1938, 0.5111], ["Ta", 0.2828, 0.3533, 0.2463], ["Ta", 0.9484, 0.0575, 0.3772], ["O", 0.7479, 0.6001, 0.3123], ["Ta", 0.7595, 0.33, 0.844], ["Ta", 0.872, 0.1936, 0.6857], ["Ta", 0.1313, 0.8854, 0.3262], ["Ta", 0.2297, 0.0648, 0.6392], ["Ta", 0.5014, 0.7994, 0.2783], ["O", 0.6938, 0.4085, 0.7948], ["O", 0.3974, 0.9189, 0.7613], ["Ta", 0.8608, 0.8846, 0.6083], ["N", 0.4007, 0.0422, 0.628], ["O", 0.9979, 0.6179, 0.749], ["O", 0.0398, 0.5951, 0.2023], ["O", 0.6394, 0.6184, 0.7746], ["O", 0.6876, 0.1003, 0.572], ["Ta", 0.6258, 0.9027, 0.5326], ["O", 0.8825, 0.685, 0.8339], ["O", 0.5711, 0.6783, 0.3076], ["O", 0.2187, 0.9191, 0.6986], ["O", 0.8089, 0.9011, 0.3442], ["N", 0.7473, 0.6116, 0.4509], ["N", 0.6857, 0.8693, 0.2432], ["O", 0.8509, 0.3451, 0.7279], ["H", 0.7232, 0.9302, 0.2117], ["H", 0.0827, 0.0871, 0.2289], ["H", 0.5595, 0.5002, 0.2117], ["H", 0.8699, 0.673, 0.2141], ["H", 0.6385, 0.0492, 0.8594], ["H", 0.6833, 0.0853, 0.7998], ["H", 0.0848, 0.3241, 0.8398], ["H", 0.0913, 0.9764, 0.9254]]}, "structure_after_r2scan": {"lattice_angstrom": [[10.97, 0.0, 0.0], [-5.485, 9.5, 0.0], [0.0, 0.0, 26.433]], "sites_fractional": [["W", 0.1638, 0.7075, 0.0563], ["S", 0.8318, 0.3736, 0.9979], ["S", 0.8316, 0.3751, 0.1166], ["W", 0.3318, 0.0405, 0.0569], ["S", 0.9966, 0.7064, 0.9966], ["S", 0.9971, 0.709, 0.115], ["W", 0.1638, 0.2077, 0.0574], ["S", 0.8287, 0.8738, 0.9971], ["S", 0.831, 0.8744, 0.116], ["W", 0.3311, 0.5407, 0.0571], ["S", 0.9977, 0.2077, 0.9977], ["S", 0.9968, 0.207, 0.1167], ["W", 0.4969, 0.8734, 0.0571], ["S", 0.1644, 0.5402, 0.9973], ["S", 0.1651, 0.542, 0.1154], ["W", 0.4974, 0.3732, 0.0572], ["S", 0.1656, 0.0424, 0.9981], ["S", 0.163, 0.0386, 0.1157], ["W", 0.6636, 0.7072, 0.0569], ["S", 0.3309, 0.3738, 0.998], ["S", 0.3306, 0.3736, 0.1172], ["W", 0.8307, 0.0408, 0.0568], ["S", 0.4971, 0.7071, 0.9976], ["S", 0.4975, 0.7072, 0.1167], ["W", 0.6646, 0.208, 0.0572], ["S", 0.3315, 0.8742, 0.9973], ["S", 0.3297, 0.8731, 0.1163], ["W", 0.8308, 0.5405, 0.0566], ["S", 0.4983, 0.2077, 0.9976], ["S", 0.4974, 0.2067, 0.1167], ["W", 0.996, 0.8734, 0.0559], ["S", 0.6632, 0.54, 0.9975], ["S", 0.6645, 0.5406, 0.1161], ["W", 0.9979, 0.3743, 0.0572], ["S", 0.6636, 0.0409, 0.9978], ["S", 0.664, 0.0405, 0.1164], ["Ta", 0.3308, 0.5296, 0.3679], ["O", 0.6154, 0.9778, 0.4655], ["Ta", 0.2617, 0.2695, 0.5267], ["Ta", 0.6766, 0.3136, 0.6989], ["O", 0.7484, 0.7985, 0.6715], ["N", 0.8345, 0.969, 0.5426], ["Ta", 0.5348, 0.1261, 0.3397], ["O", 0.1423, 0.4349, 0.3856], ["O", 0.6435, 0.2992, 0.626], ["N", 0.6225, 0.7416, 0.4939], ["O", 0.4126, 0.8197, 0.6665], ["N", 0.1143, 0.2528, 0.5675], ["Ta", 0.4655, 0.0009, 0.6974], ["Ta", 0.5545, 0.4726, 0.3129], ["O", 0.1809, 0.1641, 0.2293], ["Ta", 0.1571, 0.6054, 0.2502], ["O", 0.9923, 0.8899, 0.2866], ["O", 0.0181, 0.4649, 0.2981], ["Ta", 0.8299, 0.7929, 0.4964], ["O", 0.1581, 0.7604, 0.2916], ["O", 0.9024, 0.4347, 0.402], ["N", 0.9088, 0.0697, 0.7348], ["O", 0.4908, 0.4772, 0.385], ["Ta", 0.7865, 0.7827, 0.2833], ["N", 0.4986, 0.453, 0.2399], ["O", 0.1996, 0.1101, 0.487], ["N", 0.0512, 0.9355, 0.6158], ["O", 0.8113, 0.7238, 0.5647], ["O", 0.1998, 0.1586, 0.692], ["O", 0.1114, 0.0663, 0.7974], ["O", 0.9137, 0.2855, 0.5115], ["Ta", 0.9437, 0.6257, 0.4359], ["Ta", 0.1471, 0.2126, 0.7528], ["N", 0.6695, 0.1128, 0.6902], ["O", 0.7404, 0.2261, 0.3259], ["Ta", 0.9237, 0.1895, 0.5711], ["O", 0.3298, 0.6598, 0.3239], ["Ta", 0.4778, 0.0319, 0.4733], ["Ta", 0.9889, 0.8704, 0.8274], ["O", 0.9826, 0.19, 0.3244], ["O", 0.2332, 0.6141, 0.7592], ["O", 0.1501, 0.8431, 0.8085], ["O", 0.3257, 0.3929, 0.3145], ["Ta", 0.8113, 0.6039, 0.7581], ["O", 0.4261, 0.6169, 0.8297], ["O", 0.7045, 0.3854, 0.8962], ["O", 0.4177, 0.628, 0.4266], ["O", 0.1844, 0.3635, 0.478], ["O", 0.4475, 0.4282, 0.5038], ["O", 0.5385, 0.9598, 0.3161], ["O", 0.926, 0.3048, 0.626], ["O", 0.5875, 0.7972, 0.5955], ["N", 0.2143, 0.4678, 0.2261], ["N", 0.688, 0.1442, 0.841], ["N", 0.0516, 0.7721, 0.3879], ["O", 0.3203, 0.1946, 0.5852], ["O", 0.5462, 0.299, 0.3199], ["Ta", 0.2048, 0.7887, 0.7522], ["O", 0.544, 0.1373, 0.4086], ["O", 0.457, 0.9367, 0.5386], ["O", 0.4219, 0.5642, 0.684], ["O", 0.3646, 0.7618, 0.2331], ["O", 0.0781, 0.3349, 0.7146], ["O", 0.9214, 0.8061, 0.745], ["O", 0.0605, 0.5637, 0.4725], ["N", 0.0048, 0.7802, 0.486], ["O", 0.4892, 0.1927, 0.7161], ["O", 0.0779, 0.3124, 0.8052], ["O", 0.873, 0.0584, 0.6342], ["O", 0.96, 0.4474, 0.8281], ["Ta", 0.4525, 0.5853, 0.7679], ["O", 0.9266, 0.9519, 0.4465], ["O", 0.8166, 0.7149, 0.2203], ["Ta", 0.5477, 0.142, 0.5823], ["Ta", 0.0466, 0.4547, 0.7644], ["Ta", 0.9277, 0.3258, 0.3458], ["N", 0.1215, 0.0462, 0.3776], ["Ta", 0.1182, 0.9467, 0.4418], ["Ta", 0.781, 0.8747, 0.7473], ["Ta", 0.5508, 0.5687, 0.4559], ["O", 0.335, 0.0263, 0.3281], ["O", 0.2924, 0.9395, 0.4493], ["Ta", 0.5342, 0.7457, 0.6678], ["Ta", 0.0326, 0.3819, 0.4569], ["O", 0.7573, 0.5126, 0.6924], ["O", 0.9233, 0.2074, 0.4135], ["O", 0.3244, 0.3766, 0.7646], ["O", 0.0287, 0.9149, 0.8943], ["N", 0.5783, 0.8014, 0.74], ["O", 0.8234, 0.8869, 0.818], ["O", 0.5221, 0.1919, 0.5142], ["Ta", 0.2887, 0.3599, 0.2427], ["Ta", 0.9533, 0.058, 0.3784], ["O", 0.7473, 0.5988, 0.3126], ["Ta", 0.76, 0.3467, 0.8405], ["Ta", 0.8783, 0.1884, 0.6865], ["Ta", 0.1351, 0.8902, 0.327], ["Ta", 0.2319, 0.0592, 0.6398], ["Ta", 0.5003, 0.798, 0.2804], ["O", 0.6961, 0.3962, 0.7793], ["O", 0.4013, 0.9079, 0.762], ["Ta", 0.86, 0.8773, 0.6091], ["N", 0.4008, 0.0336, 0.6294], ["O", 0.0074, 0.6108, 0.7446], ["O", 0.0432, 0.6037, 0.204], ["O", 0.6446, 0.615, 0.7668], ["O", 0.6931, 0.0987, 0.5722], ["Ta", 0.6277, 0.8999, 0.5328], ["O", 0.8781, 0.664, 0.8268], ["O", 0.568, 0.6764, 0.312], ["O", 0.2198, 0.9094, 0.6992], ["O", 0.8131, 0.8984, 0.347], ["N", 0.7492, 0.6102, 0.4493], ["N", 0.6827, 0.8604, 0.245], ["O", 0.8597, 0.3382, 0.7287], ["H", 0.7203, 0.9149, 0.2121], ["H", 0.0855, 0.097, 0.2202], ["H", 0.574, 0.5025, 0.2128], ["H", 0.8872, 0.6874, 0.2148], ["H", 0.6229, 0.0738, 0.867], ["H", 0.7122, 0.0934, 0.8143], ["H", 0.0791, 0.3124, 0.8416], ["H", 0.0784, 0.9609, 0.9252]]}, "definitions": "The barrier for holes is the channel's valence edge less the insulator's, and that for electrons is the insulator's conduction edge less the channel's. By our own rule, the glass's valence edge passes over one filled level for every 20 anions, which in oxides usually puts it 0.2 to 0.7 eV under the highest, and with nitrogen can put it further. Its conduction edge passes over up to as many empty levels that are spread over fewer than ten atoms.", "run_times": ["r²SCAN and HSE06 on the channel in our DFT code, 2 runs (3 to 12 atoms): 22 to 28 s each on 16 vCPUs (AMD EPYC, Intel Xeon).", "melt, quench and vibrations of the glass with PET-MAD, 6 runs (98 atoms): 875 to 1,927 s each on 4 vCPUs (AMD EPYC, Intel Xeon).", "r²SCAN relaxation of the glass in our DFT code, 6 runs (98 atoms): 231 to 606 s each on 16 vCPUs (AMD EPYC, Intel Xeon).", "levels of the glass in our DFT code, once with HSE06 and twice with dielectric-dependent PBE0, 6 runs (98 atoms): 158 to 317 s each on 16 vCPUs (AMD EPYC).", "melt and quench of the film with PET-MAD, 16 runs (123 atoms): 1,409 to 2,409 s each on 4 vCPUs (AMD EPYC).", "relaxation of the sheet on the film with PET-MAD and D3, 16 runs (159 atoms): 415 to 736 s each on 4 vCPUs (AMD EPYC).", "r²SCAN+rVV10 relaxation of the stack in our DFT code, 16 runs (159 atoms): 61 to 128 s each on 16 vCPUs (AMD EPYC, Intel Xeon)."]}